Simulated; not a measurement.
{"formula": "ZnTe", "space_group": "F-43m", "property": "piezoelectric response", "method": {"name": "r²SCAN+rVV10, from the Berry phases and stresses of strained cells, the Born charges and the vibrations at Γ, at 0 K, with the response to a field in r²SCAN", "program": "dft", "known_error": "In our tests of r²SCAN on three crystals like wurtzite, d₃₃ was 2 to 20% from the measured one, and a soft crystal's coefficients, or those whose electrons' and atoms' parts largely cancel, can be much further off."}, "notes": ["The coefficients are the independent ones of one domain, in Voigt's notation, with x along a and y in the plane of a and b. e is for a held strain, and d for a free crystal.", "The values leave out spin–orbit coupling.", "The remaining notes are on the crystal's structure and ground state.", "The gap in r²SCAN+rVV10 is typically 20 to 30% too narrow, by our tests.", "With spin–orbit coupling a gap in r²SCAN+rVV10 is usually too narrow, so it needn't be nearer the real one than the gap without."], "caution": "Some of these results are doubtful; see the notes after them.", "structure": {"cell": {"a": 6.082}, "sites": [["Zn", "4a", 0, 0, 0], ["Te", "4c", 0.25, 0.25, 0.25]], "relaxed_in": "r²SCAN+rVV10", "starting_structure": "a calculated one from the Materials Project"}, "values": {"largest_longitudinal_e_C_per_m2": 0.06, "largest_longitudinal_d_pC_per_N": 0.9, "largest_shear_d_pC_per_N": 1.6, "size_of_hydrostatic_d_pC_per_N": 0.0, "largest_longitudinal_g_mV_m_per_N": 10.4, "largest_thickness_coupling_k2_percent": 0.0, "largest_shear_thickness_coupling_k2_percent": 0.1, "largest_clamped_film_e31f_C_per_m2": 0.06, "largest_harvesting_figure_GPa": 0.0, "e_C_per_m2": {"e14": -0.06}, "d_pC_per_N": {"d14": -1.6}, "elastic_constants_GPa": {"C11": 73.7, "C12": 41.6, "C44": 34.0}}, "measured": ["Measured: C11 71.3 GPa (cubic).", "Measured: C11 71.3 GPa (300 K).", "Measured: C12 40.7 GPa (cubic).", "Measured: C12 40.8 GPa (zincblende, 298 K).", "Measured: C12 40.9 GPa (cubic).", "Measured: C44 31.3 GPa (B3, single crystal, 295 K).", "Measured: C44 31.2 GPa (cubic).", "Measured: piezoelectric coefficient d14 0.91 pC/N (sphalerite, single crystal).", "Measured: piezoelectric coefficient d14 0.9 pC/N (single crystal).", "Measured: piezoelectric coefficient e14 0.028 C/m² (zincblende).", "Measured: piezoelectric coefficient e14 0.027 C/m² (cubic, magnitude only)."], "ground_state": {"method": "r²SCAN+rVV10", "program": "dft", "energy_above_hull_meV_per_atom": 0, "magnetic_order": "none"}, "notes_on_the_results": {"notes": ["The longitudinal e is largest in size along [111], at −0.06 C/m². Of that, −0.75 comes from the electrons with the atoms held, and +0.69 from the atoms' shifts, which follow the vibration at 181 cm⁻¹ (66% Zn and 34% Te, by kinetic energy).", "A plate's most nearly longitudinal thickness vibration has a coupling k² of under 0.1%, however the plate is cut. A shear thickness vibration's k² is up to 0.1%, with the normal along [110].", "In a film that its substrate holds in the plane, the transverse coefficient e₃₁,f, which is the charge on its faces for a stretch in the plane, is up to 0.06 C/m² in size, with the film's normal along [001]. The harvesting figure e₃₁,f²/ε is under 0.1 GPa.", "In size, the largest longitudinal d is 0.9 pC/N, along [111]. The largest voltage coefficient g of a plate with electrodes on its faces, which is d over the free crystal's permittivity, both along its normal, is 10.4 mV m/N, along [111]. The largest shear coefficient of any cut is 1.6 pC/N in size, with the field along [001], and the shear in the plane normal to the field. The crystal isn't polar, so an equal pressure on all sides gives no polarisation.", "No total e here reaches 0.1 C/m², and two programs' values can differ by 0.02 C/m², so e and the figures that follow from it are rough.", "The remaining notes are on the crystal's structure and ground state.", "The crystal's relaxation began in space group P3_1 with 6 atoms in the primitive cell, and ended within 0.03 Å of the higher symmetry of space group F-43m."]}, "run_times": {"this_property": ["r²SCAN+rVV10 finite-difference Γ-point phonons with their ground state (2 atoms, 7×7×7 k-mesh): 87 s on 4 vCPUs (AMD EPYC).", "r²SCAN DFPT permittivity and Born charges with their ground state (2 atoms, 7×7×7 k-mesh, 8×8×8 k-mesh for the field's response in a reduced basis): 71 s on 4 vCPUs (AMD EPYC).", "r²SCAN+rVV10 single point with Berry-phase polarisation, 3 runs (2 atoms, 8×8×8 k-mesh): 11 to 14 s each on 4 vCPUs (AMD EPYC), summing to 39 s.", "Together these used 13 vCPU-minutes."]}}